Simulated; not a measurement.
{"formula": "NaNi(SO4)F·2H2O", "space_group": "P2_1/m", "property": "altermagnetism and spin splitting", "method": {"name": "r²SCAN+U (U = 2.4 eV on Ni)", "program": "dft", "known_error": "Its classing of a given order agreed with a second analysis for all 137 antiferromagnets in our tests, and r²SCAN overstated the largest splitting by 40% in the one metal that we set against photoemission (Yang et al., arXiv:2405.12575)."}, "notes": ["These values belong to the calculated collinear order, which may well not be the real one, and another order would have others.", "A mean splitting is over a k-mesh with points where symmetry allows no splitting, which in our tests made it typically 5% too low, and can hide most of a small one.", "The remaining notes are on the crystal's structure and ground state.", "In our tests on oxides of divalent Mn or Ni, the gap in r²SCAN with a U was mostly too narrow, by up to 1.8 eV.", "r²SCAN+U can choose the wrong magnetic order, or give one to a crystal that really has none."], "caution": "Some of these results are doubtful; see the notes after them.", "values": {"is_altermagnet": true, "largest_spin_moment_within_a_sphere_μB": 1.73, "wave_type": "d", "mean_splitting_in_the_top_1_eV_of_filled_states_eV": 0.015, "mean_splitting_in_the_bottom_1_eV_of_empty_states_eV": 0.003, "largest_splitting_in_those_filled_states_eV": 0.104, "is_clearly_below_other_sorts_of_order": false, "best_other_order_less_best_altermagnet_meV_per_magnetic_atom": -0.1}, "structure": {"cell": {"a": 5.662, "b": 7.239, "c": 7.125, "beta": 114.01}, "sites": [["Na", "2e", 0.3818, 0.25, 0.8109], ["Ni", "2a", 0, 0, 0], ["H", "4f", 0.2922, 0.5915, 0.375], ["H", "4f", 0.42, 0.0722, 0.3058], ["S", "2e", 0.8546, 0.25, 0.304], ["O", "2e", 0.1214, 0.25, 0.4551], ["O", "2e", 0.6715, 0.25, 0.4089], ["O", "4f", 0.2062, 0.5827, 0.8296], ["O", "4f", 0.3288, 0.5454, 0.2609], ["F", "2e", 0.1352, 0.25, 0.9867]], "relaxed_in": "r²SCAN+U (U = 2.4 eV on Ni)", "starting_structure": "a calculated one from the Materials Project"}, "ground_state": {"method": "r²SCAN+U", "program": "dft", "energy_above_hull_meV_per_atom": 0, "magnetic_order": "antiferromagnetic"}, "notes_on_the_results": {"notes": ["In the calculated order, spins are opposed in all of the Ni–Ni pairs at 3.62 Å. The real crystal's pattern can be another.", "It is an altermagnet, of d-wave type. No translation or inversion takes one spin's atoms to the other's, but a twofold screw rotation does. So the two spins' bands are split, with a sign that changes across two surfaces through Γ. Of the orders that were searched, the best that isn't an altermagnet lies within 0.5 meV per Ni of it, which is too close to rank. That compares the best order of each sort on the structure and k-points of the search's rougher runs, and so leaves out what each gains by relaxing. An order that alternates from cell to cell is no altermagnet. For each of the 7 distinct ways to double the cell, the one that is most like this order was also run, with no atom moved from this order's own relaxed structure. The lowest of those, which alternates across the (100) planes, lies within 0.5 meV per Ni of it, which is too close to rank. The energy that is given for the best other order counts the lowest of the doubled cells too.", "The splittings leave out spin–orbit coupling, and are between each band and the same band of the other spin at its k-point. The largest splitting found in the top 1 eV of the filled states is 0.10 eV, between −0.90 and −0.80 eV from the valence top, at a point near k = (0.42, 0.25, −0.25). Bands are paired in order of energy, which understates a splitting where they cross. Here k is in the reciprocal axes of the conventional cell."]}, "run_times": {"this_property": ["r²SCAN+U single point, 8 runs (spin-polarised): from 22 s (28 atoms, 96 k-points) to 88 s (56 atoms, 48 k-points) on 16 vCPUs (AMD EPYC), summing to 5.6 min."]}}